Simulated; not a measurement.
{"step": "HMe-amd* → Me-amd* + H*", "abbreviations": {"HMe-amd": "N,N'-dimethylacetamidine, C4H10N2", "Me-amd": "N,N'-dimethylacetamidinate, C4H9N2"}, "face": "ScSi(010)", "about": "Part of a network of reactions for the thermal atomic layer deposition of ScSi on itself. The slab was cut from the crystal at rev-vdW-DF2's lattice (a = 3.975, b = 9.870, c = 3.658 Å), and is 7.6 Å thick, with its lowest 50% of atoms held and Sc and Si outermost. In rev-vdW-DF2 it had the lowest surface energy of 26 endings of 9 low-index faces that aren't polar, each in its smallest cell, at chemical potentials midway between those of the film's equilibria with its two neighbouring solids. In rev-vdW-DF2's tests of this slab with Cl, CO and an adatom, a finer k-mesh than the energies' moved an energy of adsorption by up to 0.01 eV (0.6%), a wider cell (where the site was the same) by 0.007 eV (0.3%), and more held layers by 0.02 eV (1.1%), where the percentages are of those energies' mean size. Its low work function can bring the program's warning of density in the vacuum, but 7.5 Å more vacuum moved the energies of HN(CH₃)₂, CH₃ and Br by at most 0.001 eV (0.1% of their binding).", "method": "Plane-wave PAW DFT in our DFT code. rev-vdW-DF2 made the structures and vibrations, from starts that learned potentials proposed, and r²SCAN+rVV10, optB88-vdW and RPBE are single points on those structures. optB88-vdW is close kin to rev-vdW-DF2, so their agreement shows little, and RPBE has no dispersion, so it binds large fragments too weakly. A star marks what is adsorbed. Each fragment is alone in its cell on a clean face, where a film that grows is crowded and rough. Energies are electronic, with no zero-point energy unless they say so. The slab is Sc32Si32, with its lowest 32 atoms held, in a cell of 1.16 nm² by 25 Å, with a dipole correction. Its k-mesh is 2×2 shifted for structures and 3×3 for energies, which are extrapolated from a Gaussian smearing of 0.2 eV. Each energy had a search for lower electronic states. rev-vdW-DF2's also tested for a magnet, and the other methods have spin only where it found one. Wavenumbers are with the slab held still, so by the reduced mass the stretch of a bond to one of its atoms is too low, by up to about half where that atom is much the lighter. Reactants and products are each at their lowest found, and apart, from runs that aren't among those timed here. Free molecules and solids were relaxed in rev-vdW-DF2 too, in cells and meshes of their own, and each method has one cutoff for them and the slab. Atoms count as bonded within 1.22 times the sum of their covalent radii plus 0.1 Å, and hollows of different stacking aren't told apart.", "search": "The learned potential PET-MAD began 18 scans and 40 guesses with the bonds half made, and refined the lowest, which it also tried at 24 other places. Another learned potential climbed from 32 copies of the lowest tops. DFT tried 2 of the lowest paths, and a lower one may exist. Moves between sites and conformers are taken to be faster than the step. One calculator jumped between all these structures, which is the likely cause of any warning on its trajectory's energy.", "known_errors": ["Against 15 barriers of small molecules on Ru, Rh, Ir and NiAl, derived from measurements (three are those of functionals that match molecular beams, one of them RPBE), the mean absolute error was 0.41 eV (46% of the mean size) in rev-vdW-DF2, 0.50 (55%) in r²SCAN+rVV10, 0.35 (39%) in optB88-vdW and 0.16 (18%) in RPBE. On average rev-vdW-DF2 put the 7 from the gas 0.56 eV (77%) too low, the 5 splittings on the surface 0.29 eV (31%) too low and the 3 recombinations 0.28 eV (22%) too high. In rev-vdW-DF2, 29 differences between them of over 0.2 eV (0.87 on average) were 58% off, and 86% had the right sign. So rev-vdW-DF2 missed our pass mark (0.2 eV and 25%, with differences under 50% off and 85% right in sign). RPBE met it. Trends between faces are barely tested. No measured case had a halogen, a precursor or a large ligand, or was on Mo or a silicide.", "A random 162 steps were searched again on PET-MAD alone, about three times as hard and from another seed. In rev-vdW-DF2 its top was over 0.1 eV lower (about 14% of a typical barrier) in 24, and that much higher in 11. Only 10 of the lower ones were converged saddles that lead to the products, and those were at most 0.5 eV lower.", "As a test of the program alone, VASP made r²SCAN+rVV10 single points on the same structures for 1099 steps of smaller fragments without spin. Its barriers differed from our DFT code's by a mean 0.004 eV (0.6% of their mean size), and by at most 0.03."], "outcome": "The top is a saddle that was converged on DFT's forces, with a negative curvature along its mode. DFT relaxations from its two sides gave the structures before and after it. Those could stop at 0.05 eV/Å, so either may be a shelf and no true minimum.", "top_above_the_reactants_eV": {"rev-vdW-DF2": 0.37, "r²SCAN+rVV10": 0.39, "optB88-vdW": 0.43, "RPBE": 0.42, "range": "0.06 eV, 15% of their mean size (0.06 eV without RPBE)"}, "top_above_the_free_molecule_eV": {"rev-vdW-DF2": -1.3, "r²SCAN+rVV10": -1.34, "optB88-vdW": -1.38, "RPBE": -0.14, "range": "1.24 eV, 119% of their mean size (0.08 eV without RPBE)", "signs": "agree"}, "reaction_energy_eV": {"rev-vdW-DF2": -1.26, "r²SCAN+rVV10": -1.36, "optB88-vdW": -1.32, "RPBE": -1.33, "range": "0.10 eV, 8% of their mean size (0.10 eV without RPBE)", "signs": "agree"}, "rates": {"about": "By transition-state theory, at kT/h over the highest in free energy of the top and the two sides, with no tunnelling, diffusion or count of equivalent paths. Where two fragments meet, a constant is per site, and is to be multiplied by both coverages. The adsorbate's atoms vibrate harmonically on a rigid slab, with imaginary modes and those under 50 cm⁻¹ raised to that, which understates the entropy of what is loosely bound.", "°C": [200, 300, 400], "forward": {"rev-vdW-DF2_zero_point_change_to_the_top_eV": -0.15, "rev-vdW-DF2_prefactor_over_the_top_at_300_°C_per_s": "3.2e+13", "log10_rate_constant_per_s": {"rev-vdW-DF2": [11.1, 11.6, 12.0], "r²SCAN+rVV10": [10.9, 11.4, 11.8], "optB88-vdW": [10.4, 11.0, 11.5], "RPBE": [10.6, 11.2, 11.6], "range": [0.7, 0.6, 0.5], "range_without_RPBE": [0.7, 0.6, 0.5]}}, "backward": {"rev-vdW-DF2_zero_point_change_to_the_top_eV": -0.02, "rev-vdW-DF2_prefactor_over_the_top_at_300_°C_per_s": "8.7e+12", "log10_rate_constant_per_s": {"rev-vdW-DF2": [-4.3, -1.2, 0.9], "r²SCAN+rVV10": [-5.6, -2.3, 0.0], "optB88-vdW": [-5.6, -2.3, 0.0], "RPBE": [-5.5, -2.3, 0.0], "range": [1.3, 1.1, 0.9], "range_without_RPBE": [1.3, 1.1, 0.9]}}, "from_the_gas": {"about": "Of an ideal gas that is trapped at every collision, and then either leaves or takes this step, on 15 sites a nm².", "collisions_per_site_and_s_at_10_Pa": [8700.0, 7900.0, 7300.0], "log10_chance_per_collision": {"rev-vdW-DF2": [0.0, 0.0, 0.0], "r²SCAN+rVV10": [0.0, 0.0, 0.0], "optB88-vdW": [0.0, 0.0, 0.0], "RPBE": [-2.3, -2.7, -2.9], "range": [2.3, 2.7, 2.9], "range_without_RPBE": [0.0, 0.0, 0.0]}}}, "in_rev-vdW-DF2": {"apart": {"HMe-amd*": "N to 1 Sc (×2); C to 2 Sc", "Me-amd*": "N to 1 Sc (×2)", "H*": "H to 2 Sc"}, "along_the_path": {"before": {"eV_against_the_top_on_the_structures_mesh": -0.31, "parting_N11–H12_Å": 1.05, "bonded": "N to 1 Sc (×2)"}, "top": {"eV_against_the_top_on_the_structures_mesh": 0.0, "parting_N11–H12_Å": 1.38, "bonded": "N to 1 Sc (×2); H to 1 Sc"}, "after": {"eV_against_the_top_on_the_structures_mesh": -1.13, "parting_N11–H12_Å": 2.77, "bonded": "N to 1 Sc (×2); H to 2 Sc"}}, "at_the_top": {"bonds_to_the_slab_Å": {"N5–Sc(s)": [2.2], "N11–Sc(s)": [2.3], "H12–Sc(s)": [2.1]}, "own_bonds_Å": {"C1–N5": 1.46, "N5–C6": 1.32, "C6–C7": 1.51, "C6–N11": 1.37, "N11–C13": 1.47}, "bader_charge_e": -0.66, "bader_charges_e": {"C1": 0.32, "N5": -1.2, "C6": 1.0, "C7": 0.01, "N11": -1.12, "C13": 0.29}, "work_function_eV": {"clean": 2.93, "with_it": 2.31}, "d_band_centre_of_the_bonded_atoms_when_clean_eV": 1.38, "largest_move_of_a_slab_atom_Å": 0.12, "wavenumbers_cm-1": "1189i 39 62 70 86 107 142 187 198 212 234 310 325 399 499 552 589 770 815 946 993 1021 1062 1080 1098 1124 1143 1173 1336 1360 1384 1404 1407 1419 1427 1442 1455 1467 1522 2861 2892 2912 2938 2946 2950 2974 3003 3073", "structure_Å": "C1 0.00 0.00 2.96; H2 0.68 0.48 2.23; H3 0.65 -0.61 3.62; H4 -0.47 0.81 3.54; N5 -0.97 -0.81 2.22; C6 -1.91 -1.45 2.89; C7 -2.03 -1.38 4.39; H8 -2.19 -2.38 4.82; H9 -2.89 -0.76 4.68; H10 -1.13 -0.96 4.85; N11 -2.85 -2.16 2.19; H12 -3.38 -1.36 1.21; C13 -3.92 -2.81 2.96; H14 -4.66 -3.21 2.24; H15 -3.54 -3.64 3.56; H16 -4.47 -2.11 3.62; Sc(s) -0.47 -0.42 0.11; Sc(s) -2.90 -3.06 0.08"}}, "notes": ["No barrier was sought between the gas and its adsorbed state."], "run_times": ["a search for a fragment's poses with the learned potential PET-MAD (80 atoms): 385 s on 16 vCPUs (Intel Xeon).", "a search for a step's saddles with the learned potential PET-MAD (80 atoms): 1,080 s on 16 vCPUs (AMD EPYC).", "rev-vdW-DF2 search for a saddle and its ends in our DFT code, with the learned potential PET-MAD choosing the steps (80 atoms): 689 s on 16 vCPUs (Intel Xeon).", "rev-vdW-DF2 relaxation of a slab in our DFT code (64 atoms): 66 s on 16 vCPUs (Intel Xeon).", "rev-vdW-DF2 single point on a slab in our DFT code, with a search for lower electronic states, 3 runs (64 to 80 atoms): 26 to 659 s each on 16 vCPUs (AMD EPYC, Intel Xeon).", "r²SCAN+rVV10 single point on a slab in our DFT code, with a search for lower electronic states, 2 runs (64 to 80 atoms): 99 to 120 s each on 16 vCPUs (AMD EPYC).", "optB88-vdW single point on a slab in our DFT code, with a search for lower electronic states, 2 runs (64 to 80 atoms): 34 to 54 s each on 16 vCPUs (AMD EPYC).", "RPBE single point on a slab in our DFT code, with a search for lower electronic states, 2 runs (64 to 80 atoms): 48 s each on 16 vCPUs (AMD EPYC, Intel Xeon).", "searches for saddles and their ends with a learned potential, and not DFT (80 atoms): 28 s on one shared H100.", "rev-vdW-DF2 force constants of an adsorbate by finite differences in our DFT code, 3 runs (80 atoms): 503 to 748 s each on 16 vCPUs (AMD EPYC, Intel Xeon)."]}